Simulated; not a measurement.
{"formula": "C12H12BrPS", "space_group": "P-1", "property": "relaxed structure and formation energy", "method": {"name": "r²SCAN+rVV10", "program": "dft", "known_error": "On molecular and organic crystals with hydrogen in our tests, none with a Hubbard U, it put 14 formation energies 0.1 eV per atom below their measured enthalpies, and made volumes 5% too small, on average. Its competing phases and elements may have used any of our builds. Put on one zero, their energies agreed within 0.13 meV per atom in nine of ten, but about one magnetic run in fifty ended in another state."}, "notes": ["The hull is built from a list of measured and predicted phases of these elements, in the same method. Most of those were relaxed by a learned potential and then loosely by DFT, which in a few left the potential's cell as it was.", "The formation energy leaves out zero-point energy, which matters with so much hydrogen.", "The cohesive energy is relative to free atoms, and not to free molecules.", "An organic compound can lie far above the hull and still keep, since its bonds change only over high barriers.", "The groups are judged by their atoms' distances, and leave out bonds to metals.", "A label such as C1 counts that element's sites, in the structure's order.", "Our list of phases has no other structure of this formula, so none was compared.", "In a crystal of molecules, the gap in r²SCAN+rVV10 was typically 35 to 45% narrower than by G₀W₀ in our tests."], "structure": {"cell": {"a": 7.362, "b": 7.484, "c": 11.861, "alpha": 94.87, "beta": 98.17, "gamma": 110.43}, "sites": [["C", "2i", 0.0181, 0.2274, -0.0174], ["C", "2i", 0.0589, 0.6967, 0.933], ["C", "2i", 0.0653, 0.4236, 0.1641], ["C", "2i", 0.1538, 0.7823, 0.5369], ["C", "2i", 0.22, 0.2716, -0.005], ["C", "2i", 0.2381, 0.0704, 0.3694], ["C", "2i", 0.258, 0.7578, 0.4416], ["C", "2i", 0.2688, 0.4683, 0.1764], ["C", "2i", 0.3033, 0.904, 0.3608], ["C", "2i", 0.3186, 0.6096, 0.4205], ["C", "2i", 0.3459, 0.3922, 0.0919], ["C", "2i", 0.404, 0.8617, 0.2829], ["H", "2i", 0.0046, 0.4843, 0.2289], ["H", "2i", 0.0043, 0.7719, 0.5014], ["H", "2i", 0.0796, 0.8664, 0.0931], ["H", "2i", 0.077, 0.0193, 0.3455], ["H", "2i", 0.1457, 0.6725, 0.5928], ["H", "2i", 0.2776, 0.1456, 0.4576], ["H", "2i", 0.2162, 0.7276, 0.9444], ["H", "2i", 0.2273, 0.9248, 0.5884], ["H", "2i", 0.2794, 0.2131, 0.9288], ["H", "2i", 0.3018, 0.4942, 0.4722], ["H", "2i", 0.3022, 0.1719, 0.3122], ["H", "2i", 0.504, 0.4282, 0.103], ["P", "2i", 0.4358, 0.6355, 0.298], ["S", "2i", 0.2923, 0.3541, 0.6858], ["Br", "2i", 0.5031, 1.0066, 0.1696]], "relaxed_in": "r²SCAN+rVV10", "before_relaxation": {"source": "a measured one from the Crystallography Open Database", "space_group": "P-1", "cell": {"a": 7.354, "b": 7.946, "c": 11.731, "alpha": 92.61, "beta": 96.96, "gamma": 109.53}, "sites": [["C", "2i", 0.0335, 0.2448, 0.0118], ["C", "2i", 0.0417, 0.6725, 0.9089], ["C", "2i", 0.0805, 0.4479, 0.1788], ["C", "2i", 0.1627, 0.7842, 0.5455], ["C", "2i", 0.2309, 0.2828, 0.0202], ["C", "2i", 0.2357, 0.0544, 0.3638], ["C", "2i", 0.2644, 0.7615, 0.4467], ["C", "2i", 0.2817, 0.4854, 0.1883], ["C", "2i", 0.3023, 0.8952, 0.3585], ["C", "2i", 0.3295, 0.626, 0.428], ["C", "2i", 0.3558, 0.4016, 0.1094], ["C", "2i", 0.3993, 0.8548, 0.2789], ["H", "2i", 0.0294, 0.504, 0.2315], ["H", "2i", 0.0354, 0.7859, 0.5169], ["H", "2i", 0.05, 0.8366, 0.0472], ["H", "2i", 0.1469, 0.0483, 0.2953], ["H", "2i", 0.1504, 0.6863, 0.5925], ["H", "2i", 0.1712, 0.054, 0.4302], ["H", "2i", 0.1758, 0.6985, 0.915], ["H", "2i", 0.2367, 0.8951, 0.5908], ["H", "2i", 0.2813, 0.2287, 0.9661], ["H", "2i", 0.3167, 0.5326, 0.4749], ["H", "2i", 0.3465, 0.1627, 0.3691], ["H", "2i", 0.4894, 0.4248, 0.1159], ["P", "2i", 0.4441, 0.648, 0.3011], ["S", "2i", 0.2847, 0.338, 0.6854], ["Br", "2i", 0.4859, 0.9851, 0.1552]]}}, "values": {"formation_energy_eV_per_atom": -0.014, "energy_above_hull_meV_per_atom": 179, "cohesive_energy_eV_per_atom": 4.78, "band_gap_eV": 2.6, "gap_is_direct": false, "least_direct_gap_eV": 2.62, "density_g_per_cm3": 1.66, "volume_Å3_per_atom": 11.11, "magnetic_order": "none", "covalent_groups_of_non_metals_per_formula_unit": {"C12H12BrPS": 1}, "dimensions_of_bonding": 0, "is_polar": false, "nearest_neighbours_Å": {"C–H": 1.08, "C–C": 1.35, "C–P": 1.78, "C–Br": 1.87, "P–S": 1.96}, "neighbours": {"C1, C2, C3, C5 and C11": "1 H at 1.08 to 1.09 Å and 2 C at 1.39 to 1.40 Å (C–C–C 119 to 120°)", "C4 and C6": "3 H at 1.09 to 1.10 Å and 1 C at 1.48 to 1.49 Å", "C7 and C9": "3 C at 1.35 to 1.50 Å", "C8": "2 C at 1.39 and 1.40 Å (120° apart) and 1 P at 1.81 Å", "C10": "1 H at 1.08 Å, 1 C at 1.35 Å and 1 P at 1.78 Å (C–C–P 110°)", "C12": "1 C at 1.35 Å, 1 P at 1.81 Å and 1 Br at 1.87 Å", "H1, H2, H3, H4, H5, H6, H7, H8, H9, H10, H11 and H12": "1 C at 1.08 to 1.10 Å", "P": "3 C (1 at 1.78 and 2 at 1.81 Å) and 1 S at 1.96 Å", "S": "1 P at 1.96 Å", "Br": "1 C at 1.87 Å"}, "lowest_mixture_of_other_formulas": [{"formula": "C4H12PBr", "space_group": "P6_3mc", "share_of_atoms": 0.667, "formation_energy_eV_per_atom": -0.288}, {"formula": "C", "share_of_atoms": 0.296}, {"formula": "S", "share_of_atoms": 0.037}], "energy_above_that_mixture_meV_per_atom": 179}, "measured": ["Measured at 180 K: a = 7.354 Å, b = 7.946 Å, c = 11.731 Å, α = 92.61°, β = 96.96° and γ = 109.53° (Tissot et al., Acta Crystallographica C, 1998; COD 2007276). The relaxed volume is 6.1% smaller. In the measured cell, the relaxed fractional coordinates put the farthest atom 0.88 Å from its measured place."], "notes_on_the_results": {"notes": ["DFT reaches this structure both by itself and after a learned potential has taken the relaxation's first steps. No distortion of lower symmetry was looked for, except any that an order of spins or orbitals brings, so the crystal may be unstable against one.", "Its volume ends 6% smaller than in the measured structure from which it began. The calculation leaves out thermal and zero-point expansion.", "The strongest bonds, judged by their lengths, form separate C₁₂H₁₂PSBr groups, and the shortest contact between those is H–H at 2.46 Å. Between atoms other than H it is C–C at 3.37 Å.", "The formation energy is relative to graphite, H₂ molecules, black P (measured enthalpies usually start from red P or else from white P, which lies higher), orthorhombic S₈ and solid Br₂.", "No moments survive from a start with parallel spins.", "The band gap is indirect, from the zone-boundary point k = (0, 0, 0.5) to Γ. At their nearest, the two edges' k-points lie 0.27 Å⁻¹ apart. The least direct gap lies at the zone-boundary point k = (0, 0, 0.5). Here k is in the reciprocal axes of the conventional cell."]}, "run_times": {"relaxation_and_ground_state": ["The learned potential PET-MAD, first guess at the structure, which DFT may not use (54 atoms): 36 s on 4 vCPUs (AMD EPYC).", "r²SCAN+rVV10 single point, 2 runs (54 atoms, 18 k-points, spin-polarised): 9 to 12 s each on 16 vCPUs (AMD EPYC).", "r²SCAN+rVV10 relaxation, 5 runs (54 atoms): from 11 s (18 k-points, 2 steps) to 35 s (18 k-points, 14 steps) on 16 vCPUs (AMD EPYC), summing to 1.8 min.", "r²SCAN+rVV10 single point with band energies, 3 runs (54 atoms, 18 k-points): from 9 s (bands at 15 k-points) to 28 s (bands at 95 k-points) on 16 vCPUs (AMD EPYC), summing to 49 s.", "Together these used 50 vCPU-minutes."]}}